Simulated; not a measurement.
{"formula": "Zn0.375Mg0.625V2O4", "space_group": "I4_1/a", "property": "random alloy", "of": {"alloy": "Zn1-xMgxV2O4", "x": 0.625}, "method": {"name": "r²SCAN+U (U = 1 eV on V) on a special quasirandom cell of 112 atoms, at 0 K and without the entropy of mixing; the gap is HSE06's without spin–orbit coupling, from that cell's highest filled level to its lowest empty one", "program": "The DFT code, and icet 4.0 for the arrangement", "known_error": "In our tests on seven magnetic oxides of Ti or V, HSE06's gap was 0.9 to 2.2 eV wider than the measured one."}, "notes": ["The gap is that of one small arrangement, whose outermost levels may lie on a few atoms, so it can differ in a larger cell.", "In our tests two codes' mixing energies differed by up to 1.3 meV per atom, which here would be 0.04 eV in the interaction parameter.", "r²SCAN+U can choose the wrong magnetic order for an end member, or give one to a crystal that really has none.", "The distances are means over each shared site's 4 nearest atoms.", "The formation energy is relative to hcp Mg, hcp Zn, V's fitted energy and O₂'s fitted energy."], "structure": {"origin_choice": 2, "cell": {"a": 5.987, "c": 8.335}, "sites": [[{"Zn": 0.375, "Mg": 0.625}, "4a", 0, 0.25, 0.125], ["V", "8d", 0, 0, 0.5], ["O", "16f", 0.0081, 0.0192, 0.7397]], "relaxed_in": "r²SCAN+U", "starting_structure": "one between the relaxed ZnV2O4 and MgV2O4, both begun in the structure of ZnV2O4, which is a measured one from the Crystallography Open Database"}, "values": {"band_gap_eV": 2.79, "mixing_energy_meV_per_atom": -0.4, "interaction_parameter_eV_per_shared_site": -0.011, "formation_energy_eV_per_atom": -2.565, "net_spin_moment_μB_per_atom": 0.0, "mean_sizes_of_spin_moments_in_atomic_spheres_μB": {"V": 1.5}, "density_g_per_cm3": 4.57, "volume_Å3_per_atom": 10.67, "volume_above_vegards_law_percent": 0.0, "mean_nearest_neighbour_distances_Å": {"Zn–O": 1.97, "Mg–O": 1.97}}, "ground_state": {"method": "r²SCAN+U", "program": "dft", "energy_above_hull_meV_per_atom": 0}, "notes_on_the_results": {"notes": ["The cell's spins were started in the antiferromagnetic order that was found for MgV2O4, with its ions' orbitals filled as in the end members. No other start was tried, so a lower state may exist, and a real alloy's spins may be disordered. The mixing energy is taken from each end member's own lowest state, which for ZnV2O4 is antiferromagnetic.", "The structure is the supercell's average, in ZnV2O4's symmetry, and the atoms lie up to 0.01 Å from its sites. A learned potential took the relaxation's first steps, and DFT finished it."]}, "run_times": {"this_property": ["r²SCAN+U single point (14 atoms, 4×4×4 k-mesh, spin-polarised): 6 s on 4 vCPUs (AMD EPYC 9R45).", "r²SCAN+U search for the lowest filling of the orbitals, 6 runs (spin-polarised, light settings): from 15 s to 10 min (both of those: 28 atoms, 8 k-points) on 4 vCPUs (Intel Xeon), summing to 23 min.", "r²SCAN+U single point, 15 runs: from 5 s (14 atoms, 4×4×4 k-mesh, light settings) to 64 s (14 atoms, 4×4×4 k-mesh, spin-polarised) on 4 vCPUs, summing to 6.3 min.", "r²SCAN+U single point (28 atoms, 32 k-points, spin-polarised, light settings): 12 s on 16 vCPUs (AMD EPYC).", "r²SCAN+U relaxation, 3 runs (14 atoms, 5×5×5 k-mesh, spin-polarised): from 17 s (3 steps) to 49 s (10 steps) on 4 vCPUs (Intel Xeon), summing to 1.8 min.", "r²SCAN+U relaxation, 2 runs (spin-polarised, 2 steps): 4 s (14 atoms, 288 k-points) and 4 s (28 atoms, 150 k-points) on one H100 GPU.", "r²SCAN+U relaxation (28 atoms, 36 k-points, spin-polarised, 9 steps): 30 s on 16 vCPUs (Intel Xeon).", "r²SCAN+U single point with band energies, 3 runs (28 atoms, 150 k-points, spin-polarised): from 41 s (bands at 10 k-points) to 87 s (bands at 54 k-points) on 4 vCPUs (AMD EPYC 9R45), summing to 2.9 min.", "The learned potential PET-OMat, first guess at the structure, which DFT may not use (28 atoms): 9 s on 4 vCPUs (AMD EPYC).", "r²SCAN+U single point, 11 runs (28 atoms): from 18 s (36 k-points, light settings) to 90 s (36 k-points, spin-polarised) on 4 vCPUs (Intel Xeon), summing to 9.8 min.", "r²SCAN+U single point, 18 runs (spin-polarised): from 6 s (28 atoms, 36 k-points, light settings) to 20 min (112 atoms, 60 k-points) on 16 vCPUs, summing to 27 min.", "r²SCAN+U relaxation, 6 runs (spin-polarised): from 27 s (28 atoms, 36 k-points, 6 steps) to 11 min (112 atoms, 12 k-points, 7 steps) on 16 vCPUs (Intel Xeon), summing to 14 min.", "r²SCAN+U single point with band energies, 5 runs (spin-polarised): from 31 s (28 atoms, 150 k-points, bands at 25 k-points) to 28 min (112 atoms, 60 k-points, bands at 49 k-points) on 16 vCPUs (Intel Xeon), summing to 70 min.", "The learned potential PET-OMat, relaxations of the shaken end members, with the choice of their supercell (112 atoms): 62 s on 4 vCPUs (AMD EPYC).", "icet and the learned potential PET-OMat, search for a special quasirandom structure, and its relaxation to start DFT from (112 atoms): 46 s on 4 vCPUs (AMD EPYC).", "HSE06 single point with band energies (112 atoms, 4 k-points, bands at 2 k-points, spin-polarised): 8.2 min on 32 vCPUs (Intel Xeon).", "Together these used 37 vCPU-hours and 8 s of an H100.", "Its runs, timed or not, include those on its pure end members."]}}